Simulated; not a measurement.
{"formula": "FeOF3", "space_group": "P-1", "property": "lattice thermal conductivity", "of": {"temperature_K": 300}, "method": {"name": "the phonons' Boltzmann equation by relaxation times, with three-phonon and isotope scattering but none by spins, and wave-like tunnelling between branches, on forces from r²SCAN+U+rVV10", "program": "The DFT code and phono3py 4.13, with our own scripts for the force constants", "known_error": "In our tests near 300 K, some in PBEsol, crystals that were too anharmonic for this method or had imaginary modes came out at 0.3 to 4 times the measured value."}, "notes": ["The crystal is taken as perfectly ordered, and any mixing of its elements on one kind of site, as in a solid solution, would usually lower the conductivity, and greatly if their masses differ widely.", "The forces are those of the antiferromagnetic state that was calculated, at 0 K. Heat that the spins carry is left out, and so is their scattering of phonons. That scattering would lower the lattice's part, above all where the spins are disordered. In our test at 300 K, MnF₂, MnO and MnTe, and NiO and Fe₂O₃ with a U, came out at 0.7 to 1.4 times their measured conductivities, but Cr₂O₃ at 3.4 times.", "An element's sites are numbered in the order in which the structure lists them.", "Wavevectors q are in the reciprocal axes of the conventional cell.", "The remaining notes are on the crystal's structure and ground state.", "In our tests on five chlorides and bromides, the gap in r²SCAN with a U was up to 1.5 eV too narrow. We have tested no fluoride, whose gap may be several eV too narrow.", "r²SCAN+U+rVV10 can choose the wrong magnetic order, or give one to a crystal that really has none."], "caution": "Some of these results are doubtful; see the notes after them.", "values": {"conductivity_W_per_m_K": null}, "structure": {"cell": {"a": 3.848, "b": 6.019, "c": 6.687, "alpha": 104.13, "beta": 90.23, "gamma": 90.03}, "sites": [["Fe", "2i", -0.0002, 0.2508, -0.0013], ["O", "2i", 0.496, 0.102, 0.536], ["F", "2i", 0.001, 0.0525, 0.1903], ["F", "2i", 0.0015, 0.5514, 0.1928], ["F", "2i", 0.5001, 0.7487, 0.9981]], "relaxed_in": "r²SCAN+U+rVV10 (U = 2.5 eV on Fe)", "starting_structure": "a calculated one from the Alexandria database"}, "ground_state": {"method": "r²SCAN+U+rVV10", "program": "dft", "energy_above_hull_meV_per_atom": 64, "magnetic_order": "antiferromagnetic"}, "notes_on_the_results": {"notes": ["The conductivity isn't settled, since the fitted force constants give imaginary phonons, among them one of 36i cm⁻¹ at q = (1/2, 0, 0) (in the Brillouin zone of P-1), with 81% of its kinetic energy on F (42% on F3 and 22% on F1) and 19% on O, so the crystal may be unstable at 0 K in this method, though the error from the fit or the k-points can be as large in a soft mode.", "With the imaginary modes simply left out, phono3py gives 3.3 W/(m K) at 300 K, as a mean over directions, with principal values from 0.53 to 6.1. That is by relaxation times and tunnelling, and without four-phonon scattering. It may be far off, and counts as no value. In our test in DFT, five real crystals with modes of up to 110i cm⁻¹ came out at 0.3 to 1.9 times their measured conductivities.", "In its harmonic spectrum, by frozen waves, a mode at Γ or on the zone's boundary is too soft, beside the calculation's noise, to be sure of its frequency or that it's real.", "The remaining notes are on the crystal's structure and ground state.", "The crystal's structure is within 0.1 Å of space group P2/m.", "The crystal holds O₂ or O₃ units that are hardly reduced. They gain from oxygen's fitted energy without having reacted, so it looks more stable than it is."]}, "run_times": {"this_property": ["Drawing of randomly displaced supercells: 2 s on 4 vCPUs (AMD EPYC).", "r²SCAN+U+rVV10 single point, 74 runs (spin-polarised): from 19 s (60 atoms, 2×2×2 k-mesh) to 2.4 min (100 atoms, 9 k-points) on 16 vCPUs (AMD EPYC), summing to 60 min.", "PBEsol+U single point (20 atoms, 36 k-points, spin-polarised): 15 s on 4 vCPUs (AMD EPYC).", "PBEsol+U single point (20 atoms, 144 k-points, spin-polarised): 24 s on 16 vCPUs (AMD EPYC).", "PBEsol+U relaxation, 3 runs (20 atoms, spin-polarised): from 12 s (48 k-points, 2 steps) to 54 s (64 k-points, 12 steps) on 16 vCPUs (AMD EPYC), summing to 89 s.", "PBEsol+U single point with band energies, 2 runs (20 atoms, 120 k-points, spin-polarised): 26 s (bands at 68 k-points) and 37 s (bands at 203 k-points) on 16 vCPUs (AMD EPYC).", "PBEsol+U DFPT permittivity and Born charges with their ground state (20 atoms, 120 k-points, further k-points of its own for the field's response, spin-polarised): 89 s on 16 vCPUs (AMD EPYC).", "phono3py, harmonic phonons, after a fit of force constants to given forces (10 atoms, 819 q-points): 1.9 min on 16 vCPUs (AMD EPYC).", "phono3py, phonon Boltzmann transport by relaxation times with three-phonon scattering, after a fit of force constants to given forces (10 atoms, 819 q-points): 5.2 min on 16 vCPUs (Intel Xeon).", "Together these used 19 vCPU-hours."]}}